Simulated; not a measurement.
{"property": "binding energies and charge levels of a defect pair", "host": "wurtzite GaN", "formula": "GaN", "space_group": "P6_3mc", "defect": "Be on a site of Ga next to Ca on a site of Ga", "symbol": "Be_Ga–Ca_Ga", "method": "The defects' values and the gaps are calculated by DFT, and not measured. The main ones are the hybrid HSE06's, with r²SCAN's beside them where those were obtained. The program is the DFT code, a plane-wave PAW code, at 420 eV, with one mean-value k-point in each supercell. In every functional the cell is held at r²SCAN's lattice, and the host's sites and the distances between them are r²SCAN's. At each charge r²SCAN relaxed many starts in the small cell (sites, bonds made or broken, spins and random moves), and the best of those in the main cell. HSE06 then relaxed the best few at the charges that might be stable, with further starts where a carrier might settle on one atom. Charged cells have Kumagai and Oba's correction (Phys. Rev. B 89, 195205), by our own code, with the static permittivity. Band edges are the perfect crystal's in the same functional, a hybrid's from a coarse mesh plus r²SCAN's change to a fine one, and they aren't shifted to the measured gap. As a check of the size, r²SCAN's lowest structures were relaxed again in the large cell. There is no spin–orbit coupling, dispersion term or vibrational energy. Each run's spin is collinear and fixed. Open shells with no net spin were tried only on dangling bonds in a covalent crystal, or where some moments had turned over by themselves. Holes on separate anions were mostly tried only with parallel spins, so their net spin is undecided.", "known_error": "Against 60 measured levels of pairs, most of them in Si and none a deep one in an oxide, this method's HSE06 missed by 0.09 eV on average and by at most 0.42, so close levels or spins may be in the wrong order, and 14 of the 60 came out metastable or at or beyond a band's edge. Against 18 measured binding energies HSE06 missed by 0.21 eV on average and by at most 0.74, nearly always binding too strongly. Other functionals' values weren't checked against measurements. Levels in wide-gap oxides and nitrides are probably less sure, since they move with the share of exact exchange. The large cell moved about 95% of r²SCAN's levels and bindings by 0.09 eV or less, though it tends to move a layered host's further. Searching 61 defects again, with three times the random moves, found a lower state in HSE06 for 5 of them, by 0.2 to 0.5 eV, and at 7 of 183 stable charges.", "definitions": "The two parts are nearest neighbours of their kinds of site, and an interstitial lies beside its partner or on an atom beside it. A binding energy is the separate parts' energy less the pair's, so it's positive where they attract. At a fixed charge the parts share it in the cheapest way that their counted states allow, which may leave a hole (h⁺) or an electron (e⁻) to the crystal. At a given Fermi level each has its own stable charge, and electrons come and go at that level. A neutral defect is the lowest of its neutral state and its charged ones with their carriers given to the crystal, at the band's edge or self-trapped. Each charge has the lowest sites, shape and spin that were found for it, so a level may join states on unlike sites. Levels are thermodynamic. Stable charges, structures and unlabelled values are HSE06's. A level at or just beyond an edge is of a localised state, and may lie inside the real gap, above all where HSE06's is too narrow. Another functional's values are for the same charges, from its own valence band, and may lie outside its own gap. They're left out where no such state was obtained in it, or its lowest isn't counted. A state isn't counted if a carrier has over 30% of its weight spread on the far half of the atoms, so shallow, hydrogen-like levels are missing, and such a donor or acceptor shows as charged across the gap. Nor is one in which the host breaks down at an extreme charge, by joining its anions with more holes than the parts bring or by further atoms leaving their sites, though most that have a milder charge's shape do count, as do most pairs with v_O at +2. Such states weren't searched in full. A state's energy is its cell's less the perfect cell's, with its electrons exchanged at the valence band's top and no reservoir for its atoms. Its nearest atoms are in Å from its middle. An atom's moment is the spin in its share of the cell, which can be a neighbour's dangling bond's. A small v is a vacancy.", "notes_with_values_in_HSE06_unless_they_name_another_method": ["Some of these results are doubtful; see the notes after them."], "band_gap_eV": {"HSE06": 3.2, "r2SCAN": 2.35}, "binding_energies": {"at_fixed_charge": [{"reaction": "Be_Ga(0) + Ca_Ga(+1) → Be_Ga–Ca_Ga(+1)", "binding_eV": {"HSE06": 1.38}}, {"reaction": "Be_Ga(0) + Ca_Ga(0) → Be_Ga–Ca_Ga(0)", "binding_eV": {"HSE06": 0.98}}, {"reaction": "Be_Ga(-1) + Ca_Ga(0) → Be_Ga–Ca_Ga(-1)", "binding_eV": {"HSE06": 0.57, "r2SCAN": 0.44, "r2SCAN_in_the_large_cell": 0.42}}, {"reaction": "Be_Ga(-1) + Ca_Ga(-1) → Be_Ga–Ca_Ga(-2)", "binding_eV": {"HSE06": -0.35, "r2SCAN": -0.34, "r2SCAN_in_the_large_cell": -0.35}}], "by_fermi_level_in_HSE06": [{"fermi_level": "the valence band's top", "reaction": "Be_Ga(0) + Ca_Ga(+1) → Be_Ga–Ca_Ga(+1)", "binding_eV": {"HSE06": 1.38}}, {"fermi_level": "mid-gap", "reaction": "Be_Ga(-1) + Ca_Ga(-1) → Be_Ga–Ca_Ga(-2)", "binding_eV": {"HSE06": -0.35}}, {"fermi_level": "the conduction band's bottom", "reaction": "Be_Ga(-1) + Ca_Ga(-1) → Be_Ga–Ca_Ga(-2)", "binding_eV": {"HSE06": -0.35}}], "between_neutral_defects_in_HSE06": {"binding_eV": {"HSE06": 0.98}, "with_their_carriers_in_the_crystal": []}, "further_apart_in_r2SCAN": {"charge": -2, "about": "Some pairings beyond nearest neighbours, on the nearest pair's kinds of site, each relaxed once at its spin, with no search. A negative energy means that it's bound more strongly.", "pairings": [{"sites_apart_Å": 4.5, "energy_above_the_nearest_pair_eV": {"r2SCAN": -0.06}}, {"sites_apart_Å": 4.5, "energy_above_the_nearest_pair_eV": {"r2SCAN": -0.04}}, {"sites_apart_Å": 4.5, "energy_above_the_nearest_pair_eV": {"r2SCAN": -0.02}}]}}, "stable_charges_in_HSE06": [1, 0, -1, -2], "charge_transition_levels": [{"transition": "(+1/0)", "above_valence_band_eV": {"HSE06": 0.43}, "below_conduction_band_in_HSE06_eV": 2.76}, {"transition": "(0/-1)", "above_valence_band_eV": {"HSE06": 0.82}, "below_conduction_band_in_HSE06_eV": 2.38}, {"transition": "(-1/-2)", "above_valence_band_eV": {"HSE06": 1.41, "r2SCAN": 0.95, "r2SCAN_in_the_large_cell": 0.93}, "below_conduction_band_in_HSE06_eV": 1.79}], "parts_alone": {"Be_Ga": {"stable_charges_in_HSE06": [0, -1], "charge_transition_levels": [{"transition": "(0/-1)", "above_valence_band_eV": {"HSE06": 0.41, "r2SCAN": -0.09}, "below_conduction_band_in_HSE06_eV": 2.79}]}, "Ca_Ga": {"stable_charges_in_HSE06": [1, 0, -1], "charge_transition_levels": [{"transition": "(+1/0)", "above_valence_band_eV": {"HSE06": 0.03}, "below_conduction_band_in_HSE06_eV": 3.17}, {"transition": "(0/-1)", "above_valence_band_eV": {"HSE06": 0.49, "r2SCAN": 0.16, "r2SCAN_in_the_large_cell": 0.16}, "below_conduction_band_in_HSE06_eV": 2.71}]}}, "states": [{"method": "HSE06", "charge": 1, "stable_for_fermi_levels_eV": [0.0, 0.43], "net_spin_μB": 1, "structure": "One Ca lies 0.37 Å from a 4-fold site of Ga, with 4 N at 2.22 to 2.51 Å. One Be lies 0.36 Å from a 4-fold site of Ga, with 4 N at 1.65 to 1.94 Å. Those two atoms are 3.02 Å apart. Of the host's other atoms, these have drawn together: N–N from 3.18 to 1.38 Å. Of the host's other atoms, these have drawn apart: Ga–N from 1.95 to 3.25 Å. Its largest moments, in μB, are 0.40 on N and 0.36 on N.", "energy_eV": {"HSE06": 5659.189}, "of_which_Kumagai_Oba_correction_eV": 0.081, "nearest_atoms": ["Ca -1.48 -0.21 -0.18", "Be 1.48 0.21 0.18", "N 1.40 1.67 -0.60", "N 1.40 -0.03 1.82", "N 2.08 -1.24 -0.82", "N 0.70 -1.25 -0.83", "N -1.76 1.93 -0.71", "N -3.49 -1.07 -0.70", "N -1.76 -0.09 2.06"], "next_state_found": {"method": "HSE06", "higher_by_eV": {"HSE06": 0.33}, "net_spin_μB": 1, "structure": "One Ca lies 0.39 Å from a 4-fold site of Ga, with 4 N at 2.21 to 2.39 Å. One Be lies on a 4-fold site of Ga, with 4 N at 1.71 to 1.75 Å. Those two atoms are 2.93 Å apart. Of the host's other atoms, these have drawn together: N–N from 3.18 to 1.56 Å. Of the host's other atoms, these have drawn apart: Ga–N from 1.95 to 3.03 Å. Its largest moments, in μB, are 0.75 on N."}}, {"method": "HSE06", "charge": 0, "stable_for_fermi_levels_eV": [0.43, 0.82], "net_spin_μB": 0, "structure": "One Ca lies 0.36 Å from a 4-fold site of Ga, with 4 N at 2.22 to 2.42 Å. One Be lies on a 4-fold site of Ga, with 4 N at 1.72 to 1.75 Å. Those two atoms are 2.95 Å apart. Of the host's other atoms, these have drawn together: N–N from 3.18 to 1.56 Å. Of the host's other atoms, these have drawn apart: Ga–N from 1.95 to 3.02 Å.", "energy_eV": {"HSE06": 5659.623}, "of_which_Kumagai_Oba_correction_eV": 0, "nearest_atoms": ["Ca -1.46 -0.15 -0.14", "Be 1.46 0.15 0.14", "N 2.22 -1.12 -0.75", "N 1.40 1.73 -0.58", "N 1.40 0.01 1.87", "N 0.66 -1.12 -0.76", "N -1.76 1.99 -0.68", "N -1.76 -0.04 2.10", "N -3.48 -1.03 -0.68"], "next_state_found": {"method": "HSE06", "higher_by_eV": {"HSE06": 0.44}, "net_spin_μB": 2, "structure": "One Be lies on a 4-fold site of Ga, with 4 N at 1.78 to 1.82 Å. One Ca lies on a 4-fold site of Ga, with 4 N at 2.22 to 2.27 Å. Those two atoms are 3.13 Å apart. Its largest moments, in μB, are 0.77 on N, 0.76 on N and 0.10 on Ca."}}, {"method": "HSE06", "charge": -1, "stable_for_fermi_levels_eV": [0.82, 1.41], "net_spin_μB": 1, "structure": "One Be lies on a 4-fold site of Ga, with 4 N at 1.79 to 1.81 Å. One Ca lies on a 4-fold site of Ga, with 4 N at 2.20 to 2.25 Å. Those two atoms are 3.14 Å apart. Its largest moments, in μB, are 0.78 on N.", "energy_eV": {"HSE06": 5660.44}, "of_which_Kumagai_Oba_correction_eV": 0.212, "nearest_atoms": ["Be -0.76 -1.37 0.06", "Ca 0.76 1.37 -0.06", "N -2.24 -2.15 -0.57", "N -1.08 0.23 -0.69", "N 0.77 -2.12 -0.56", "N -0.72 -1.26 1.87", "N 2.67 0.46 -0.67", "N 0.87 3.52 -0.66", "N 0.86 1.49 2.17"], "next_state_found": {"method": "HSE06", "higher_by_eV": {"HSE06": 0.05}, "net_spin_μB": 1, "structure": "One Ca lies on a 4-fold site of Ga, with 5 N at 2.21 to 2.93 Å. One Be lies on a 4-fold site of Ga, with 4 N at 1.78 to 1.85 Å. Those two atoms are 3.08 Å apart. Its largest moments, in μB, are 0.80 on N."}}, {"method": "HSE06", "charge": -2, "stable_for_fermi_levels_eV": [1.41, 3.2], "net_spin_μB": 0, "structure": "One Ca lies on a 4-fold site of Ga, with 4 N at 2.21 to 2.28 Å. One Be lies on a 4-fold site of Ga, with 4 N at 1.71 to 1.97 Å. Those two atoms are 3.07 Å apart.", "energy_eV": {"HSE06": 5661.845}, "of_which_Kumagai_Oba_correction_eV": 0.772, "nearest_atoms": ["Ca 0.00 -0.95 1.21", "Be 0.00 0.95 -1.21", "N 0.00 1.14 0.49", "N -1.51 1.70 -1.85", "N 1.51 1.70 -1.86", "N 0.00 -0.93 -1.77", "N 1.83 -2.07 0.63", "N -1.83 -2.07 0.63", "N 0.00 -1.02 3.49"], "next_state_found": {"method": "HSE06", "higher_by_eV": {"HSE06": 0.05}, "net_spin_μB": 0, "structure": "One Be lies on a 4-fold site of Ga, with 4 N at 1.73 to 1.87 Å. One Ca lies on a 4-fold site of Ga, with 4 N at 2.21 to 2.24 Å. Those two atoms are 3.16 Å apart."}}], "search": {"charges_tried": [-4, -3, -2, -1, 0, 1, 2], "r2SCAN_relaxations_in_the_small_cell": 372, "r2SCAN_relaxations_in_the_main_cell": 29, "HSE06_relaxations": 29}, "host_crystal": {"lattice": "relaxed in r²SCAN", "primitive_cell_Å": ["3.1830 0.0000 0.0000", "-1.5915 2.7566 0.0000", "0.0000 0.0000 5.1833"], "atoms_Å": ["Ga 0.0000 1.8377 0.0001", "Ga 1.5915 0.9189 2.5917", "N 0.0000 1.8377 1.9530", "N 1.5915 0.9189 4.5447"], "static_permittivity_in_r2SCAN_xx_yy_zz": [9.6, 9.6, 10.6], "supercells": {"small": {"atoms": 72, "nearest_image_Å": 9.9}, "main": {"atoms": 156, "nearest_image_Å": 12.6, "matrix": [[3, -1, 1], [-2, -3, 2], [1, -2, -2]], "k_point": [0.23, 0.27, 0.25]}, "large": {"atoms": 312, "nearest_image_Å": 16.4}}}, "notes_on_the_results": {"notes_with_values_in_HSE06_unless_they_name_another_method": ["Be_Ga–Ca_Ga(+1) has more bonds between the host's anions than at -2, so its further holes may be held by the rearranged host as much as by the defect.", "Be_Ga–Ca_Ga(+2) has a state in which atoms of the host have joined or left their sites to take the further holes, which isn't counted. It would lie under the less positive charges for a Fermi level below 0.09 eV."]}, "run_times": ["search of many r²SCAN relaxations, four at a time, in the small cell, 11 runs (72 atoms): 399 to 1,411 s each on 16 vCPUs (AMD EPYC, Intel Xeon).", "r²SCAN relaxation, in the main cell, 34 runs: 46 to 285 s each on 8 vCPUs (AMD EPYC, Intel Xeon).", "HSE06 band edges, in the primitive cell (4 atoms): 11 s on 32 vCPUs (AMD EPYC).", "r²SCAN band edges, in the primitive cell, 2 runs (4 atoms): 6 to 9 s each on 32 vCPUs (AMD EPYC).", "HSE06 relaxation, in the main cell, 30 runs: 6 to 30 s each on one H100.", "r²SCAN relaxation, in the large cell: 58 s on 32 vCPUs (AMD EPYC).", "r²SCAN relaxation, in the large cell, 4 runs: 6 to 11 s each on one H100."]}